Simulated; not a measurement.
{"formula": "Rb3Ag2RhCl9", "space_group": "P-3m1", "property": "magnetic ground state among collinear orders", "method": {"name": "r²SCAN+rVV10", "program": "dft", "known_error": "On oxides and halides that come out as metals without a U in our tests, it told rightly whether a magnet has a net moment or is an antiferromagnet in 25 of 44, and gave moments to 32 of 38 that have no magnetic order. Its competing phases and elements may have used any of our builds. Put on one zero, their energies agreed within 0.13 meV per atom in nine of ten, but about one magnetic run in fifty ended in another state."}, "notes": ["The moments are spins alone, and a site's is that within a sphere whose radius is about 0.4 of its atom's shortest bond.", "A label such as Cl1 counts that element's sites, in the structure's order.", "Without a U, r²SCAN+rVV10 can turn an insulating oxide or halide with moments into a metal.", "r²SCAN+rVV10 can give a metal moments that are too large, or that the real one lacks, and can choose the wrong order."], "caution": "Some of these results are doubtful; see the notes after them.", "structure": {"cell": {"a": 7.085, "c": 8.687}, "sites": [["Rb", "1a", 0, 0, 0], ["Rb", "2d", "1/3", "2/3", 0.3297], ["Ag", "2d", "1/3", "2/3", 0.8298], ["Rh", "1b", 0, 0, 0.5], ["Cl", "3e", 0.5, 0, 0], ["Cl", "6i", 0.1576, 0.8424, 0.6565]], "relaxed_in": "r²SCAN+rVV10", "starting_structure": "a calculated one from the Alexandria database"}, "values": {"magnetic_order": "antiferromagnetic", "kind_of_order_is_decided_in_this_method": true, "net_moment_μB_per_formula_unit": 0.0, "site_moments_μB": {"Ag": [0.15, -0.15], "Cl1": [0.1, -0.1]}, "list_of_orders": [{"order": "the ground state's order (spins opposed in all of the Ag–Ag pairs at 7.04 Å and none at 7.09 Å)", "energy_meV_per_magnetic_atom": -4.9}, {"order": "parallel spins", "energy_meV_per_magnetic_atom": 0}, {"order": "no moments", "energy_meV_per_magnetic_atom": 9.1}]}, "ground_state": {"method": "r²SCAN+rVV10", "program": "dft", "energy_above_hull_meV_per_atom": 19}, "notes_on_the_results": {"notes": ["By their coarse meshes of k-points, the list's energies can be several meV off.", "Spins are parallel out to 5.05 Å, and opposed in all of the Ag–Ag pairs at 7.04 Å and in none at 7.09 Å. The spins form (001) layers 3.0 to 5.7 Å apart, two up and two down. The pairs that Cl bridges at over 140° are Ag–Cl–Ag at 5.05 Å (180°), all parallel.", "This is the lowest state found from ten collinear starts. The list's distances and energies, per Ag, are from rougher runs with fewer k-points, on the structure relaxed from parallel spins. With the full k-points, and relaxed only where that promised a gain, this state lies 5.1 meV per Ag below parallel spins. Relaxing this order promised next to no gain, so its structure is the one to which the parallel start relaxed.", "The ground state's Fermi level lies about 0.2 eV below a gap of about 1.1 eV, with 2 holes between them for every 30 atoms."]}}